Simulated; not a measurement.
{"formula": "Ti2AgGa", "space_group": "P4/mmm", "property": "magnetic ground state among collinear orders", "method": {"name": "r²SCAN", "program": "dft", "known_error": "On metals with no moment on V to Ni or in an f shell in our tests, it told rightly whether a magnet has a net moment or is an antiferromagnet in 4 of 7, gave moments to 7 of 18 that have no magnetic order, and made weak magnets' moments several times too large. Its competing phases and elements may have used any of our builds. Put on one zero, their energies agreed within 0.13 meV per atom in nine of ten, but about one magnetic run in fifty ended in another state."}, "notes": ["The moments are spins alone, and a site's is that within a sphere whose radius is about 0.4 of its atom's shortest bond.", "r²SCAN can give a metal moments that are too large, or that the real one lacks, and can choose the wrong order."], "caution": "Some of these results are doubtful; see the notes after them.", "values": {"magnetic_order": "antiferromagnetic", "kind_of_order_is_decided_in_this_method": true, "net_moment_μB_per_formula_unit": 0.0, "site_moments_μB": {"Ti": [0.68, -0.68], "Ga": [0.04, -0.04, 0.0]}, "list_of_orders": [{"order": "the ground state's order (spins opposed in 1/4 of the Ti–Ti pairs at 2.86 Å, none at 3.80 Å and none at 4.18 Å)", "energy_meV_per_magnetic_atom": -2.5}, {"order": "parallel spins", "energy_meV_per_magnetic_atom": 0}, {"order": "spins opposed in none of the Ti–Ti pairs at 2.86 Å, none at 3.80 Å and all at 4.18 Å", "energy_meV_per_magnetic_atom": 4.0}, {"order": "spins opposed in none of the Ti–Ti pairs at 2.86 Å, all at 3.80 Å and none at 4.18 Å", "energy_meV_per_magnetic_atom": 10.2}]}, "structure": {"cell": {"a": 2.857, "c": 7.981}, "sites": [["Ti", "2g", 0, 0, 0.2617], ["Ag", "1c", 0.5, 0.5, 0], ["Ga", "1d", 0.5, 0.5, 0.5]], "relaxed_in": "r²SCAN", "starting_structure": "a calculated one from the Alexandria database"}, "ground_state": {"method": "r²SCAN", "program": "dft", "energy_above_hull_meV_per_atom": 103}, "notes_on_the_results": {"notes": ["By their coarse meshes of k-points, the list's energies can be several meV off.", "Spins are opposed in 1/4 of the Ti–Ti pairs at 2.86 Å and in none at 3.80 Å. The spins form (100) layers 2.9 Å apart, two up and two down.", "This is the lowest state found from 14 collinear starts. The list's distances and energies, per Ti, are from rougher runs with fewer k-points, on the structure relaxed from parallel spins. With the two compared states relaxed and with the full k-points, this state lies 6.4 meV per Ti below parallel spins. The list leaves out further states, from +13.9 up.", "In its magnetic order, a distortion strains the crystal by up to 0.4% and shifts atoms by up to 0.02 Å, which is averaged out in the structure that is given."]}}